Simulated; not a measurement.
{"formula": "YHgTe2", "space_group": "P-1", "property": "electric field gradients and quadrupole couplings", "method": {"name": "r²SCAN+rVV10", "program": "dft", "known_error": "These runs use's own PAW data, which differ from the ground state's."}, "notes": ["The gradients are for atoms at rest. Vzz is the tensor's principal value of largest size. A coupling is the size of eQVzz/h, for the isotope's tabulated quadrupole moment Q (Stone, IAEA, INDC(NDS)-0833, 2021). A site's number counts its element's sites in the structure's order.", "Spin–orbit coupling is left out, which can move the gradients at and beside Hg and Te. In our tests it moved some heavy elements' by next to nothing, and Bi's in Bi₂Se₃ by over half.", "We haven't compared a gradient at Hg with measurement, so the known error doesn't cover it.", "The remaining notes are on the crystal's structure and ground state.", "Without spin–orbit coupling, a narrow gap in r²SCAN+rVV10 of a compound of Sb, Te, Hg or Tl can be too wide as well as too narrow."], "caution": "Some of these results are doubtful; see the notes after them.", "values": {"sites": {"Y": {"Vzz_1e21_V_per_m2": 3.15, "asymmetry": 0.28}, "Hg": {"Vzz_1e21_V_per_m2": -60.8, "asymmetry": 0.15, "Vzz_axis": "along its bonds to Hg and Te", "isotope": "201Hg", "quadrupole_coupling_size_MHz": 569, "highest_NQR_line_MHz": 286}, "Te1": {"Vzz_1e21_V_per_m2": 3.23, "asymmetry": 0.91}, "Te2": {"Vzz_1e21_V_per_m2": 35.7, "asymmetry": 0.1}}}, "structure": {"cell": {"a": 4.329, "b": 6.126, "c": 10.64, "alpha": 107.48, "beta": 91.61, "gamma": 92.11}, "sites": [["Y", "2i", 0.2318, 0.1955, 0.3898], ["Hg", "2i", 0.1013, 0.6464, 0.941], ["Te", "2i", 0.2455, 0.6935, 0.3905], ["Te", "2i", 0.292, 0.9578, 0.8207]], "relaxed_in": "r²SCAN+rVV10", "starting_structure": "a calculated one from the Open Quantum Materials Database"}, "ground_state": {"method": "r²SCAN+rVV10", "program": "dft", "energy_above_hull_meV_per_atom": 37, "magnetic_order": "none"}, "notes_on_the_results": {"notes": ["Where the asymmetry is near 1, Vzz's sign and axis say little."]}, "run_times": {"this_property": ["r²SCAN+rVV10 single point with electric field gradients (8 atoms, 150 k-points): 20 s on 4 vCPUs (Intel Xeon)."]}}